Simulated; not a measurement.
{"formula": "SrAg3Au", "space_group": "Cmcm", "property": "Mössbauer parameters", "of": {"nucleus": "197Au"}, "method": {"name": "r²SCAN", "program": "dft", "known_error": "Those of linear gold(I) were 11 to 38% too small, and those of square-planar gold(III) up to 1.9 mm/s off, most of all where the measured one is near zero."}, "notes": ["Spin–orbit coupling is left out, which can move the gradients at and beside Au. In our tests it moved some heavy elements' by next to nothing, and Bi's in Bi₂Se₃ by over half.", "The line was fitted to shifts from −1.47 to +2.45 mm/s, so one outside that range may be further off."], "values": {"sites": {"Au": {"isomer_shift_mm_per_s": null, "quadrupole_splitting_mm_per_s": -2.83, "Vzz_1e21_V_per_m2": -26.6, "asymmetry": 0, "Vzz_axis": "along b (towards a neighbouring Ag)"}}}, "structure": {"cell": {"a": 6.028, "b": 12.649, "c": 5.994}, "sites": [["Sr", "4c", 0, 0.2468, 0.25], ["Ag", "4c", 0, 0.863, 0.25], ["Ag", "8e", 0.2571, 0, 0], ["Au", "4c", 0, 0.6497, 0.25]], "relaxed_in": "r²SCAN", "starting_structure": "a calculated one from the Alexandria database"}, "ground_state": {"method": "r²SCAN", "program": "dft", "energy_above_hull_meV_per_atom": 61, "magnetic_order": "none"}, "notes_on_the_results": {"notes": ["The parameters are for atoms at rest. Velocities are for the γ ray of 77.3 keV. The splitting has the sign of eQVzz, for the ground level's tabulated quadrupole moment Q of +547 mb (Stone, IAEA, INDC(NDS)-0833, 2021).", "At Au the isomer shift comes out as +5.13 mm/s.", "By Löwdin's projections in the DFT code, Au's d orbitals hold 9.75 electrons, and dxy + dx²−y² − (dxz + dyz)/2 − dz² is +0.01, with z along the axis of Vzz. These counts move charge from anions to cations, so they compare only between sites with like neighbours, and to about 0.03 electron. A positive imbalance makes Vzz more positive, but uneven p orbitals, which aren't counted, often outweigh it.", "The isomer shift is against a source in Pt, from the density at the nucleus by a straight line that is fitted to the measured shifts of 12 sites. It misses those by nearly a fifth of their range, so the shift isn't given as a value."]}, "run_times": {"this_property": ["r²SCAN single point with electric field gradients (10 atoms, 1,800 k-points): 26 s on 16 vCPUs (Intel Xeon).", "r²SCAN single point with electric field gradients on a coarser k-mesh as a check (10 atoms, 864 k-points): 2.1 min on 4 vCPUs (Intel Xeon).", "r²SCAN single point (10 atoms, 420 k-points): 67 s on 4 vCPUs (Intel Xeon).", "Together these used 20 vCPU-minutes."]}}